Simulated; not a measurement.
{"formula": "BaRhZn2", "space_group": "R-3m", "property": "relaxed structure and formation energy", "method": {"name": "r²SCAN", "program": "dft", "known_error": "On alloys and other crystals with few anions or none in our tests, it missed measured formation enthalpies by 0.05 eV per atom and volumes by 1.5% on average. Its competing phases and elements may have used any of our builds. Put on one zero, their energies agreed within 0.13 meV per atom in nine of ten, but about one magnetic run in fifty ended in another state."}, "notes": ["A learned potential took the relaxation's first steps, and DFT finished it. No distortion of lower symmetry was looked for, except any that an order of spins or orbitals brings, so the crystal may be unstable against one.", "The hull is built from a list of measured and predicted phases of these elements, in the same method. Most of those were relaxed by a learned potential and then loosely by DFT, which in a few left the potential's cell as it was.", "In our tests the cohesive energies of 22 transition metals missed by 0.4 eV per atom on average, and a compound carries its elements' errors in proportion.", "The states at the Fermi level are averaged over about 0.1 eV.", "The formation energy is relative to bcc Ba, fcc Rh and hcp Zn."], "structure": {"cell": {"a": 4.351, "c": 17.174}, "sites": [["Ba", "3a", 0, 0, 0], ["Rh", "3b", 0, 0, 0.5], ["Zn", "6c", 0, 0, 0.192]], "relaxed_in": "r²SCAN", "before_relaxation": {"source": "a calculated one from the Alexandria database", "space_group": "R-3m", "cell": {"a": 4.399, "c": 17.262}, "sites": [["Ba", "3a", 0, 0, 0], ["Rh", "3b", 0, 0, 0.5], ["Zn", "6c", 0, 0, 0.1945]]}}, "values": {"formation_energy_eV_per_atom": -0.376, "energy_above_hull_meV_per_atom": 23, "cohesive_energy_eV_per_atom": 2.98, "band_gap_eV": 0.0, "states_at_fermi_level_per_eV_per_atom": 0.47, "unenhanced_sommerfeld_coefficient_mJ_per_K2_per_mol_of_atoms": 1.11, "density_g_per_cm3": 6.56, "volume_Å3_per_atom": 23.46, "magnetic_order": "none", "dimensions_of_bonding": 3, "is_polar": false, "nearest_neighbours_Å": {"Rh–Zn": 2.55, "Ba–Zn": 3.3}, "neighbours": {"Ba": "8 Zn (2 at 3.30 and 6 at 3.49 Å) and 6 Rh at 3.81 Å", "Rh": "6 Zn at 2.55 Å and 6 Ba at 3.81 Å", "Zn": "3 Rh at 2.55 Å, 3 Zn at 2.66 Å and 4 Ba (1 at 3.30 and 3 at 3.49 Å)"}, "lowest_mixture_of_other_formulas": [{"formula": "BaRhZn3", "space_group": "Imma", "share_of_atoms": 0.5, "formation_energy_eV_per_atom": -0.397, "structure_is_from": "OQMD"}, {"formula": "BaRh2Zn3", "space_group": "Cmcm", "share_of_atoms": 0.3, "formation_energy_eV_per_atom": -0.432, "structure_is_from": "OQMD"}, {"formula": "Ba2RhZn", "space_group": "P6_3/mmc", "share_of_atoms": 0.2, "formation_energy_eV_per_atom": -0.351, "structure_is_from": "OQMD"}], "energy_above_that_mixture_meV_per_atom": 23}, "notes_on_the_results": {"notes": ["Another structure of this formula, one from Alexandria in space group Cmcm, lies 11 meV per atom below the crystal. That structure has a formation energy of −0.386 eV per atom and 22.8 Å³ per atom, and is listed with 8 atoms in its primitive cell. On its own mesh of k-points, that structure's gap is zero in r²SCAN.", "No lower state came from starting with parallel or opposed spins."]}, "run_times": {"relaxation_and_ground_state": ["The learned potential PET-MAD, first guess at the structure, which DFT may not use (4 atoms): 12 s on 4 vCPUs (Intel Xeon).", "r²SCAN single point, 9 runs: from 5 s (4 atoms, 108 k-points, spin-polarised) to 17 s (8 atoms, 160 k-points, spin-polarised, light settings) on 4 vCPUs (AMD EPYC), summing to 75 s.", "r²SCAN single point (8 atoms, 196 k-points, spin-polarised, light settings): 7 s on 16 vCPUs (Intel Xeon).", "r²SCAN relaxation (4 atoms, 500 k-points, 5 steps): 13 s on 4 vCPUs (AMD EPYC).", "r²SCAN relaxation (4 atoms, 2,560 k-points, 4 steps): 13 s on 16 vCPUs (Intel Xeon).", "r²SCAN single point with band energies (4 atoms, 500 k-points, bands at 264 k-points): 12 s on 4 vCPUs (AMD EPYC).", "Together these used 13 vCPU-minutes."]}}